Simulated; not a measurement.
{"formula": "K2BaPu3O12", "space_group": "P-1", "property": "refractive index and optical absorption", "method": {"name": "r²SCAN by independent particles, moved to HSE06's gap, without excitons, local fields, phonons or spin–orbit coupling", "program": "dft", "known_error": "We have no test on magnets, and in our tests on 54 other crystals with direct gaps over 1.2 eV, it missed the refractive index measured below the gap by 3% on average."}, "notes": ["Spin–orbit coupling, which is left out, splits a partly filled f shell, and may change the gap and this spectrum markedly.", "The onsets share the error of HSE06's gap. We have no test on such magnets, and in our tests on four magnetic dioxides of actinides HSE06 missed the measured gap by 0.3 eV on average.", "Coordinates of k are in the reciprocal axes of the conventional cell.", "The remaining notes are on the crystal's structure and ground state.", "The crystal's structure is within 0.1 Å of space group C2/m.", "A partly filled 5f shell has several states in r²SCAN, and a calculation can end in one that is up to 0.1 eV per atom above the lowest, with another gap and another ranking of the magnetic orders. An order of the 5f electrons can distort a crystal far more here than it really does: in our tests it strained a cubic one by 3.5%.", "r²SCAN puts the filled 5f levels of plutonium too high and the empty ones too low, so the real gap may be much wider than r²SCAN's, as it was by 1.5 to 2 eV in our tests of three dioxides.", "With spin–orbit coupling a gap in r²SCAN is usually too narrow, so it needn't be nearer the real one than the gap without.", "r²SCAN can choose the wrong magnetic order, or give one to a crystal that really has none."], "caution": "Some of these results are doubtful; see the notes after them.", "structure": {"cell": {"a": 7.218, "b": 7.24, "c": 7.526, "alpha": 65.18, "beta": 65.12, "gamma": 68}, "sites": [["K", "2i", 0.4127, 0.4124, 0.3379], ["Ba", "1a", 0, 0, 0], ["Pu", "1b", 0, 0, 0.5], ["Pu", "1c", 0, 0.5, 0], ["Pu", "1d", 0.5, 0, 0], ["O", "2i", 0.1164, 0.7354, 0.7386], ["O", "2i", 0.1332, 0.1454, 0.5302], ["O", "2i", 0.135, 0.5513, 0.1261], ["O", "2i", 0.2643, 0.2725, 0.8974], ["O", "2i", 0.2704, 0.8824, 0.2486], ["O", "2i", 0.4532, 0.8746, 0.8623]], "relaxed_in": "r²SCAN", "starting_structure": "a calculated one from the Alexandria database"}, "values": {"refractive_index_at_long_wavelengths": 2.06, "electronic_permittivity": 4.23, "refractive_index_at_589_nm": 2.17, "refractive_index_at_589_nm_by_polarisation": {"at 29° from c": 2.07, "at 52° from a": 2.18, "at 61° from b": 2.26}, "birefringence_at_long_wavelengths": 0.087, "birefringence_at_589_nm": 0.185, "abbe_number": 8.9, "onset_of_direct_absorption_at_1_per_μm_eV": 2.78, "onset_above_band_gap_eV": 0.03, "onset_of_direct_absorption_at_10_per_μm_eV": 3.71, "direct_absorption_at_589_nm_per_μm": 0, "efficiency_of_an_ideal_solar_cell_0.5_μm_thick_by_direct_absorption_percent": 7.3}, "ground_state": {"method": "r²SCAN", "program": "dft", "energy_above_hull_meV_per_atom": 51, "magnetic_order": "ferrimagnetic"}, "notes_on_the_results": {"notes": ["Every transition is moved up by 1.69 eV, which makes the least direct gap 2.78 eV, as in HSE06. The band gap in HSE06 is 2.75 eV, and without phonons nothing is absorbed between the two.", "The transition across r²SCAN's least direct gap, at the zone-boundary point k = (0.5, 0.5, 0), is weak: its Kane energy 2|p|²/m is 0.14 eV, as a mean over polarisations. No transition at that point up to 3.0 eV higher has a mean Kane energy of 1 eV.", "Some polarisation reaches 1 per μm at 2.78 eV, and at 3.63 eV all of them do, a spread of 0.85 eV. The first polarisation lies at 57° from a and the last at 37° from a, 80° apart.", "Up to 10 eV, the mean ε₂, smoothed by 0.1 eV, has peaks of 0.83 at 2.9 eV, 5.0 at 4.0 eV and 3.4 at 7.5 eV.", "Sunlight (AM1.5G) offers 3.5 mA/cm² above the band gap of 2.75 eV, of which a film 500 nm thick on a mirror, with no reflection at its front, absorbs 3.3. With only the radiative loss of a perfect absorber with that gap, a film's efficiency would be 7.3%. That is as uncertain as the absorption near the edge.", "The shift exceeds the gap that it corrects, so the strength of the absorption near the edge is uncertain. Where that absorption is strong, the index is uncertain too, even at long wavelengths. In a magnet one shift for all transitions is crude, and those within an ion's own shell, which colour many such crystals, are missing. With Pu, spin–orbit coupling could lower the edge by anything from almost nothing to about 1.2 eV, and no value from this spectrum is corrected for that. If p, d or f levels of Pu form a band edge, spin–orbit coupling mixes them, which can brighten a weak or forbidden transition, though not one that parity forbids, and can shrink the spread between polarisations. r²SCAN misplaces the f levels of Pu, so the transitions from or to them are unreliable.", "The remaining notes are on the crystal's structure and ground state.", "The crystal's relaxation began in space group R-3m with 18 atoms in the primitive cell, and didn't keep that symmetry.", "The ground state's moments on plutonium are the spins alone, without the orbital moments that spin–orbit coupling brings. The real moments on plutonium, and their order, may be quite different, or they may vanish.", "Against the structure on which the magnetic orders were first compared, the lowest one's relaxation strains the crystal by up to 3.6% and shifts atoms by up to 0.34 Å."]}, "run_times": {"this_property": ["HSE06 single point with band energies, 2 runs (18 atoms, 3×3×3 k-mesh, bands at 8 k-points, spin-polarised): 7.2 to 9.4 min each on 16 vCPUs (AMD EPYC).", "PBEsol+U single point, 2 runs (18 atoms, 12 k-points, spin-polarised): 36 to 55 s each on 4 vCPUs (Intel Xeon).", "PBEsol+U search for the lowest filling of the orbitals (18 atoms, 12 k-points, spin-polarised, light settings): 1.7 min on 4 vCPUs (Intel Xeon).", "r²SCAN single point with independent-particle optics, 2 runs (18 atoms, 5×5×5 k-mesh, spin-polarised): 5.3 min (1 k-point for the optics, 66 empty bands) and 25 min (104 empty bands, k·p interpolation between the k-points) on 16 vCPUs (Intel Xeon).", "Together these used 13 vCPU-hours."]}}